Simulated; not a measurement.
{"formula": "NdMg12", "space_group": "I4/mmm", "property": "Raman spectrum", "method": {"name": "harmonic modes at Γ, from force constants by perturbation theory in r²SCAN", "program": "Our DFT code, with our own scripts for the modes and their symmetries", "known_error": "In our tests on 8 metals, half of 23 measured Raman lines were met within 2.1%, but three were 13 to 15% off."}, "notes": ["The lines' areas aren't calculated.", "The k-points can move a metal's low modes far: in our tests a denser mesh raised one by half in one metal, and made a large imaginary one real in another.", "Our tests of these vibrations against measurement had no crystal with a partly filled 4f shell in the core.", "The remaining notes are on the crystal's structure and ground state.", "Nd is calculated as trivalent, with its 4f electrons held in the core, so their moment and levels are left out. Its PAW file is pslibrary's, regenerated with an added f projector that was set by agreement with VASP."], "caution": "Some of these results are doubtful; see the notes after them.", "structure": {"cell": {"a": 10.266, "c": 5.89}, "sites": [["Nd", "2a", 0, 0, 0], ["Mg", "8f", 0.25, 0.25, 0.25], ["Mg", "8i", 0.3518, 0, 0], ["Mg", "8j", 0.2873, 0.5, 0]], "relaxed_in": "r²SCAN", "starting_structure": "a measured one from the Crystallography Open Database"}, "values": {"lines_allowed_by_symmetry": 8, "strongest_line_cm-1": null, "strongest_line_percent_of_area": null, "strongest_line_efficiency_1e-9_per_cm_per_sr": null, "total_efficiency_1e-9_per_cm_per_sr": null, "lines": [{"frequency_cm-1": 107, "symmetry": "B1g", "kinetic_energy_and_motion": "Mg 100%"}, {"frequency_cm-1": 122, "symmetry": "Eg", "kinetic_energy_and_motion": "Mg 100%"}, {"frequency_cm-1": 190, "symmetry": "B2g", "kinetic_energy_and_motion": "Mg 100%"}, {"frequency_cm-1": 194, "symmetry": "A1g", "kinetic_energy_and_motion": "Mg 100%"}, {"frequency_cm-1": 195, "symmetry": "Eg", "kinetic_energy_and_motion": "Mg 100%"}, {"frequency_cm-1": 220, "symmetry": "A1g", "kinetic_energy_and_motion": "Mg 100%"}, {"frequency_cm-1": 221, "symmetry": "B1g", "kinetic_energy_and_motion": "Mg 100%"}, {"frequency_cm-1": 272, "symmetry": "B2g", "kinetic_energy_and_motion": "Mg 100%"}], "optical_modes_by_where_symmetry_allows_them": {"Raman": "2A1g + 2B1g + 2B2g + 2Eg", "infrared": "4A2u + 7Eu", "neither Raman nor infrared": "A1u + 2A2g + 2B1u + 3B2u"}}, "ground_state": {"method": "r²SCAN", "program": "our DFT code", "energy_above_hull_meV_per_atom": 0, "magnetic_order_without_4f_moments": "none"}, "notes_on_the_results": {"notes": ["In r²SCAN the crystal has no gap, so any laser would be in resonance.", "A separate calculation of its harmonic spectrum, by frozen waves, found no imaginary mode at its own wavevectors."]}, "run_times": {"this_property": ["Our DFT code, r²SCAN DFPT Γ-point phonons with their ground state (13 atoms, 320 k-points): 20 min on 16 vCPUs (Intel Xeon)."]}}